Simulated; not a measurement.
{"formula": "Sc6SiTe3Se2", "space_group": "C2/m", "property": "Bader charges", "method": {"name": "r²SCAN, with Bader's analysis of the density", "program": "our DFT code", "known_error": "In our tests on over 100 crystals, our DFT code's and VASP's mean charges of an element differed by 0.01 e in the median, and by about 0.3 e at most, in perchlorates, where our DFT code's match a calculation with all the electrons."}, "notes": ["A Bader charge is not an oxidation state: in a salt it's usually smaller, and in an alloy it also counts how the atoms share the space.", "Our own script averages the atoms' charges, and gives any maximum of the density on a bond between two like atoms of a non-metal or metalloid to those atoms.", "Electrons between the atoms, as in an electride, count as an atom's unless the density has a maximum there.", "The values leave out spin–orbit coupling."], "structure": {"cell": {"a": 6.917, "b": 11.975, "c": 7.041, "beta": 109.12}, "sites": [["Sc", "4i", 0.2438, 0, 0.7841], ["Sc", "8j", 0.2299, 0.1586, 0.2141], ["Si", "2a", 0, 0, 0], ["Te", "2d", 0, 0.5, 0.5], ["Te", "4h", 0, 0.1706, 0.5], ["Se", "4g", 0, 0.3341, 0]], "relaxed_in": "r²SCAN", "starting_structure": "a calculated one from the Alexandria database"}, "values": {"mean_charges_e": {"Sc": 1.56, "Si": -2.25, "Te": -1.35, "Se": -1.54}, "mean_basin_volumes_Å3": {"Sc": 12.0, "Si": 31.3, "Te": 37.1, "Se": 30.3}}, "ground_state": {"method": "r²SCAN", "program": "our DFT code", "energy_above_hull_meV_per_atom": 4, "magnetic_order": "none"}, "run_times": {"this_property": ["Our DFT code, r²SCAN single point with Bader charges (12 atoms, 7×7×7 k-mesh): 19 s on 16 vCPUs (AMD EPYC)."]}}